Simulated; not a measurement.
{"formula": "Mn2Pd8Sb", "space_group": "C2/m", "property": "relaxed structure and formation energy", "method": {"name": "r²SCAN", "program": "dft", "known_error": "On magnetic metals in our tests, it missed measured formation enthalpies by 0.08 eV per atom and volumes by 2% on average. Its competing phases and elements may have used any of our builds. Put on one zero, their energies agreed within 0.13 meV per atom in nine of ten, but about one magnetic run in fifty ended in another state."}, "notes": ["A learned potential took the relaxation's first steps, and DFT finished it. No distortion of lower symmetry was looked for, except any that an order of spins or orbitals brings, so the crystal may be unstable against one.", "The values with spin–orbit coupling rest on a further run, with no atom moved and the spins started along c. All the others leave it out.", "The hull is built from a list of measured and predicted phases of these elements, in the same method. Most of those were relaxed by a learned potential and then loosely by DFT, which in a few left the potential's cell as it was.", "In our tests the cohesive energies of 22 transition metals missed by 0.4 eV per atom on average, and a compound carries its elements' errors in proportion.", "The states at the Fermi level are averaged over about 0.1 eV.", "A label such as Pd1 counts that element's sites, in the structure's order.", "The formation energy is relative to antiferromagnetic δ-Mn (lower in r²SCAN than its usual form), fcc Pd (ferromagnetic in r²SCAN, unlike the real metal; the moments lower that metal by about 10 meV per Pd atom) and rhombohedral Sb.", "Our list of phases has no other structure of this formula, so none was compared.", "r²SCAN can give a metal moments that are too large, or that the real one lacks, and can choose the wrong order."], "values": {"formation_energy_eV_per_atom": -0.394, "energy_above_hull_meV_per_atom": 18, "cohesive_energy_eV_per_atom": 4.19, "band_gap_eV": 0.0, "states_at_fermi_level_per_eV_per_atom": 0.35, "unenhanced_sommerfeld_coefficient_mJ_per_K2_per_mol_of_atoms": 0.82, "density_g_per_cm3": 10.63, "volume_Å3_per_atom": 15.38, "magnetic_order": "antiferromagnetic", "kind_of_order_is_decided_in_this_method": true, "net_moment_μB_per_formula_unit": 0.0, "formation_energy_with_spin_orbit_eV_per_atom": -0.389, "band_gap_with_spin_orbit_eV": 0.0, "states_at_fermi_level_with_spin_orbit_per_eV_per_atom": 0.35, "dimensions_of_bonding": 3, "is_polar": false, "nearest_neighbours_Å": {"Mn–Pd": 2.64, "Pd–Pd": 2.7, "Pd–Sb": 2.7}, "neighbours": {"Mn": "10 Pd at 2.64 to 2.79 Å and 2 Mn at 2.94 Å [cuboctahedron]", "Pd1": "8 Pd at 2.75 to 2.87 Å, 3 Mn (2 at 2.76 and 1 at 2.79 Å) and 1 Sb at 2.80 Å [cuboctahedron]", "Pd2": "3 Mn (1 at 2.68 and 2 at 2.78 Å), 8 Pd at 2.70 to 2.85 Å and 1 Sb at 2.70 Å [cuboctahedron]", "Pd3": "3 Mn (1 at 2.64 and 2 at 2.71 Å), 7 Pd at 2.70 to 2.90 Å and 2 Sb at 2.97 Å [cuboctahedron]", "Pd4": "1 Mn at 2.71 Å, 2 Sb at 2.76 Å and 9 Pd at 2.81 to 2.90 Å [cuboctahedron]", "Sb": "12 Pd at 2.70 to 2.97 Å [cuboctahedron]"}, "shortest_distances_of_other_pairs_Å": {"Mn–Sb": 3.97}, "lowest_mixture_of_other_formulas": [{"formula": "MnPd3", "space_group": "I4/mmm", "share_of_atoms": 0.416, "formation_energy_eV_per_atom": -0.364, "structure_is_from": "the Materials Project"}, {"formula": "Pd20Sb7", "space_group": "R-3", "share_of_atoms": 0.351, "formation_energy_eV_per_atom": -0.439, "structure_is_from": "the Materials Project"}, {"formula": "MnPd2", "space_group": "Pnma", "share_of_atoms": 0.234, "formation_energy_eV_per_atom": -0.454, "structure_is_from": "the Materials Project"}], "energy_above_that_mixture_meV_per_atom": 18}, "structure": {"cell": {"a": 14.094, "b": 4.054, "c": 6.113, "beta": 104.36}, "sites": [["Mn", "4i", 0.2774, 0, 0.3528], ["Pd", "4i", 0.096, 0, 0.4598], ["Pd", "4i", 0.1793, 0, 0.9172], ["Pd", "4i", 0.3504, 0, 0.7948], ["Pd", "4i", 0.4571, 0, 0.2667], ["Sb", "2a", 0, 0, 0]], "relaxed_in": "r²SCAN", "before_relaxation": {"source": "a calculated one from the Alexandria database", "space_group": "C2/m", "cell": {"a": 14.181, "b": 4.084, "c": 6.173, "beta": 104.54}, "sites": [["Mn", "4i", 0.278, 0, 0.3495], ["Pd", "4i", 0.0968, 0, 0.4606], ["Pd", "4i", 0.1789, 0, 0.9179], ["Pd", "4i", 0.3494, 0, 0.7916], ["Pd", "4i", 0.4574, 0, 0.2668], ["Sb", "2a", 0, 0, 0]]}}, "notes_on_the_results": {"notes": ["The relaxed crystal is itself among the listed phases, one from Alexandria."]}, "run_times": {"relaxation_and_ground_state": ["The learned potential PET-OMat, first guess at the structure, which DFT may not use (11 atoms): 9 s on 4 vCPUs (AMD EPYC).", "r²SCAN single point (11 atoms, 72 k-points, spin-polarised): 18 s on 4 vCPUs (AMD EPYC).", "r²SCAN single point, 17 runs (spin-polarised): from 13 s (11 atoms, 280 k-points, light settings) to 62 s (22 atoms, 168 k-points, light settings) on 16 vCPUs (AMD EPYC), summing to 8.3 min.", "r²SCAN relaxation, 2 runs (spin-polarised, 5 steps): 23 s (11 atoms, 243 k-points) and 49 s (22 atoms, 120 k-points) on 16 vCPUs (AMD EPYC).", "r²SCAN single point with band energies (22 atoms, 252 k-points, bands at 202 k-points, spin-polarised): 1.9 min on 16 vCPUs (AMD EPYC).", "r²SCAN single point with density of states (22 atoms, 70 k-points, 560-point k-mesh for the density of states, spin-polarised): 66 s on 16 vCPUs (AMD EPYC).", "r²SCAN+SOC single point with density of states (22 atoms, 70 k-points, 560-point k-mesh for the density of states): 3.4 min on 16 vCPUs (AMD EPYC).", "Together these used 4.3 vCPU-hours."]}}